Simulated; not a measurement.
{"formula": "CoPd3Pt4", "space_group": "I4/mmm", "property": "magnetocrystalline anisotropy and orbital moments", "method": {"name": "r²SCAN with spin–orbit coupling, in the projected form, by second variation, summed by tetrahedra", "program": "dft", "known_error": "On 20 ferromagnetic metals in our tests, given their measured structures and orders, it had the measured easy direction for 16 and the anisotropy constant within a factor of two for 10, but another order can reverse its sign. r²SCAN has no unique form for spins that can tilt. On 60 random magnets with small cells, in the DFT code but with smearing, older PAW data and coarser k-meshes, the spin–orbit part in its multicollinear form, which we trust less, differed from the projected form's by a median of 21%, and had the other sign for 6. In the projected form, second variation came within 10% of self-consistent runs for 56 of the 58 of those that had both."}, "notes": ["The anisotropy field is 2K/M, the magnetic hardness is √(K/μ₀M²), and the bound on the energy product is for a coercivity as large as that field.", "With so heavy an element, second variation can be a third off a self-consistent result.", "The anisotropy is for 0 K, and includes the dipolar energy. We haven't tested the orbital moments against measurements.", "An element's sites are numbered as they come in the structure.", "The remaining notes are on the crystal's structure and ground state.", "r²SCAN puts the magnetic metals Cr, Fe and Co too low in energy beside many of their compounds, so one that has been made can seem unstable, most of all where that element is among its competing phases.", "r²SCAN can give a metal moments that are too large, or that the real one lacks, and can choose the wrong order."], "values": {"anisotropy_constant_MJ_per_m3": 5.08, "anisotropy_energy_meV_per_magnetic_atom": 3.7, "easy_axis": "c", "direction_is_clear_of_the_k_point_error": true, "anisotropy_field_T": 26, "magnetic_hardness_parameter": 5.24, "bound_on_the_energy_product_kJ_per_m3": 46, "spin_magnetisation_T": 0.48, "orbital_moments_μB": {"spins along c": {"Co": 0.088, "Pd1": -0.008, "Pd2": 0.019, "Pt": 0.095}, "spins along a": {"Co": 0.054, "Pd1": -0.01, "Pd2": -0.003, "Pt": 0.127}}}, "structure": {"cell": {"a": 3.877, "c": 15.713}, "sites": [["Co", "2a", 0, 0, 0], ["Pd", "2b", 0, 0, 0.5], ["Pd", "4e", 0, 0, 0.2519], ["Pt", "8g", 0, 0.5, 0.1212]], "relaxed_in": "r²SCAN", "starting_structure": "a calculated one from the Alexandria database"}, "ground_state": {"method": "r²SCAN", "program": "dft", "energy_above_hull_meV_per_atom": 10, "magnetic_order": "ferromagnetic"}, "notes_on_the_results": {"notes": ["Spin–orbit coupling is added to the collinear state by second variation. In r²SCAN the spin moments within atomic spheres are Co 2.35, Pd1 0.46, Pd2 0.35, Pt 0.39 μB. The magnetic atoms are taken to be those of Co.", "The easy axis is c. Spins at right angles to it, along a, cost 3.75 meV per magnetic atom more, so K = 5.08 MJ/m³, to within about 0.15 from the k-points and how they are summed.", "In meV per magnetic atom, the energy along a less that along c is made of +3.62 from spin–orbit coupling in second variation with smearing, +0.14 from removing the smearing and −0.02 from the dipolar fields between the atoms (without a sample's shape). Half the change in each element's spin–orbit energy is Co +0.46, Pd −1.44, Pt +4.04. That splits what two elements cause together equally between them, and would add up to the first part if second order were exact.", "Orbital moments are means over a site's atoms, projected on orthogonalised (Löwdin) atomic orbitals, in second variation, and positive where parallel to the atom's spin.", "The dipolar part is summed over the spin density of the run without spin–orbit coupling. It leaves out each atom's field on itself, taking an atom to be all the points that lie nearest to it.", "In its projected form, r²SCAN sees the spin density only along the direction that is being tested, so a tilt of the spins away from that direction has no exchange field.", "The finest k-mesh has 13,824 points. The directions' energies are summed on it by tetrahedra, which have no smearing but converge more slowly with the k-mesh. The density, the spin and orbital moments and the elements' shares have a Gaussian smearing of 0.1 eV. The PAW data and the cutoff, of 627 eV, are the defaults of the DFT code."]}, "run_times": {"this_property": ["r²SCAN single point (8 atoms, 512 k-points, spin-polarised): 31 s on 4 vCPUs (Intel Xeon).", "NumPy and SciPy, dipolar sum over the spin density: 3 s on 4 vCPUs (Intel Xeon).", "r²SCAN single point with force-theorem magnetic anisotropy, continued from the converged state, 3 runs (8 atoms, 512 k-points, spin-polarised): from 65 s to 6.7 min (13,824-point k-mesh for the non-self-consistent bands) on 4 vCPUs (Intel Xeon), summing to 11 min.", "Together these used 46 vCPU-minutes."]}}